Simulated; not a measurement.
{"formula": "SrZn3Ga2", "space_group": "C2/m", "property": "Bader charges", "method": {"name": "r²SCAN, with Bader's analysis of the density", "program": "our DFT code", "known_error": "In our tests on over 100 crystals, our DFT code's and VASP's mean charges of an element differed by 0.01 e in the median, and by about 0.3 e at most, in perchlorates, where our DFT code's match a calculation with all the electrons."}, "notes": ["Sites are numbered by element in the order of the structure's list, and are given only where an element's atoms differ by 0.05 e or more.", "A Bader charge is not an oxidation state: in a salt it's usually smaller, and in an alloy it also counts how the atoms share the space.", "Our own script averages the atoms' charges, and gives any maximum of the density on a bond between two like atoms of a non-metal or metalloid to those atoms.", "Electrons between the atoms, as in an electride, count as an atom's unless the density has a maximum there."], "values": {"mean_charges_e": {"Sr": 1.35, "Zn": -0.09, "Ga": -0.54}, "charges_of_unlike_sites_e": {"Ga1": -0.58, "Ga2": -0.5}, "mean_basin_volumes_Å3": {"Sr": 19.9, "Zn": 17.3, "Ga": 22.7}}, "structure": {"cell": {"a": 15.846, "b": 4.178, "c": 7.746, "beta": 113.9}, "sites": [["Sr", "4i", 0.1523, 0, 0.0748], ["Zn", "4i", 0.0322, 0, 0.3691], ["Zn", "4i", 0.3163, 0, 0.5539], ["Zn", "4i", 0.4072, 0, 0.3317], ["Ga", "4i", 0.1889, 0, 0.6768], ["Ga", "4i", 0.4788, 0, 0.8242]], "relaxed_in": "r²SCAN", "starting_structure": "a calculated one from the Alexandria database"}, "ground_state": {"method": "r²SCAN", "program": "our DFT code", "energy_above_hull_meV_per_atom": 68, "magnetic_order": "none"}, "run_times": {"this_property": ["Our DFT code, r²SCAN single point with Bader charges (12 atoms, 432 k-points): 19 s on 16 vCPUs (AMD EPYC)."]}}